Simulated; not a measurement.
{"formula": "NaInP2O7", "space_group": "P2_1/c", "property": "electric field gradients and quadrupole couplings", "method": {"name": "r²SCAN", "program": "dft", "known_error": "In our tests on 74 crystals, 83 quadrupole couplings of various elements lay typically 10% from the measured ones, and within 25% four times in five, though small ones can be far off."}, "notes": ["The gradients are for atoms at rest. Vzz is the tensor's principal value of largest size. A coupling is the size of eQVzz/h, for the isotope's tabulated quadrupole moment Q (Stone, IAEA, INDC(NDS)-0833, 2021). A site's number counts its element's sites in the structure's order.", "Spin–orbit coupling is left out, which can move the gradients at and beside In. In our tests it moved some heavy elements' by next to nothing, and Bi's in Bi₂Se₃ by over half.", "The remaining notes are on the crystal's structure and ground state.", "The gap in r²SCAN is typically 20 to 30% too narrow, by our tests."], "structure": {"cell": {"a": 7.51, "b": 8.166, "c": 9.863, "beta": 112.19}, "sites": [["Na", "4e", 0.2163, 0.0199, 0.215], ["In", "4e", 0.2458, 0.0037, 0.7498], ["P", "4e", 0.1727, 0.7169, 0.9532], ["P", "4e", 0.4253, 0.2481, 0.0386], ["O", "4e", 0.0405, 0.5881, 0.8573], ["O", "4e", 0.1237, 0.609, 0.3937], ["O", "4e", 0.2, 0.7134, 0.1138], ["O", "4e", 0.3216, 0.2246, 0.8747], ["O", "4e", 0.3233, 0.1284, 0.5954], ["O", "4e", 0.371, 0.6661, 0.9356], ["O", "4e", 0.4686, 0.0885, 0.1259]], "relaxed_in": "r²SCAN", "starting_structure": "a measured one from the Crystallography Open Database"}, "values": {"sites": {"Na": {"Vzz_1e21_V_per_m2": -0.93, "asymmetry": 0.37, "isotope": "23Na", "quadrupole_coupling_size_MHz": 2.34, "highest_NQR_line_MHz": 1.2}, "In": {"Vzz_1e21_V_per_m2": 0.71, "asymmetry": 0.8, "Vzz_axis": "at 76° to its shortest bond (to O)", "isotope": "115In", "quadrupole_coupling_size_MHz": 13.2, "highest_NQR_line_MHz": 2.09}, "P1": {"Vzz_1e21_V_per_m2": 5.96, "asymmetry": 0.13}, "P2": {"Vzz_1e21_V_per_m2": 5.82, "asymmetry": 0.14}, "O1": {"Vzz_1e21_V_per_m2": 10.4, "asymmetry": 0.24, "isotope": "17O", "quadrupole_coupling_size_MHz": 6.44, "highest_NQR_line_MHz": 1.91}, "O2": {"Vzz_1e21_V_per_m2": 8.77, "asymmetry": 0.65, "isotope": "17O", "quadrupole_coupling_size_MHz": 5.43, "highest_NQR_line_MHz": 1.52}, "O3": {"Vzz_1e21_V_per_m2": 9.2, "asymmetry": 0.36, "isotope": "17O", "quadrupole_coupling_size_MHz": 5.69, "highest_NQR_line_MHz": 1.67}, "O4": {"Vzz_1e21_V_per_m2": 9.18, "asymmetry": 0.45, "isotope": "17O", "quadrupole_coupling_size_MHz": 5.68, "highest_NQR_line_MHz": 1.64}, "O5": {"Vzz_1e21_V_per_m2": 10.7, "asymmetry": 0.13, "isotope": "17O", "quadrupole_coupling_size_MHz": 6.64, "highest_NQR_line_MHz": 1.98}, "O6": {"Vzz_1e21_V_per_m2": 13.3, "asymmetry": 0.41, "isotope": "17O", "quadrupole_coupling_size_MHz": 8.2, "highest_NQR_line_MHz": 2.39}, "O7": {"Vzz_1e21_V_per_m2": 9.23, "asymmetry": 0.65, "isotope": "17O", "quadrupole_coupling_size_MHz": 5.71, "highest_NQR_line_MHz": 1.6}}}, "ground_state": {"method": "r²SCAN", "program": "dft", "energy_above_hull_meV_per_atom": 0, "magnetic_order": "none"}, "notes_on_the_results": {"notes": ["By Löwdin's projections, In's p orbital along the axis of Vzz holds 0.37 electrons, and the two across it 0.37 each on average. These counts move charge from anions to cations, so they compare only between sites with like neighbours, and to about 0.03 electron. In our tests an imbalance of under 0.2 electron followed the gradient poorly."]}, "run_times": {"this_property": ["r²SCAN single point with electric field gradients (44 atoms, 72 k-points): 20 s on 16 vCPUs (AMD EPYC).", "r²SCAN single point (44 atoms, 72 k-points): 32 s on 16 vCPUs (AMD EPYC).", "Together these used 14 vCPU-minutes."]}}